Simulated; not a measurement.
{"formula": "SrMnSn2Br8", "space_group": "P2/m", "property": "effective masses", "method": {"name": "r²SCAN+U+rVV10 without spin–orbit coupling or phonons, as the bare bands' conductivity masses, averaged over each edge's carriers at 300 K", "program": "The DFT code and BoltzTraP2 26.3.1", "known_error": "We have no test on magnets, whose masses depend strongly on the functional and the U."}, "notes": ["A carrier's mass is the harmonic mean over directions.", "The distance to the next band is the least at one k-point, among the states within 0.1 eV of the edge.", "Spin–orbit coupling on its heavy atoms can change the masses markedly.", "The moments are held in their order, which a real crystal may have lost at 300 K. Another order, even of nearly the same energy, can halve or double a heavy mass.", "These masses can depend strongly on the U, and with the same U two codes differed by a quarter in one of our tests. Real carriers in such a crystal may hop as small polarons, which are left out.", "The remaining notes are on the crystal's structure and ground state.", "In our tests on five chlorides and bromides, the gap in r²SCAN with a U was up to 1.5 eV too narrow.", "r²SCAN+U+rVV10 can choose the wrong magnetic order, or give one to a crystal that really has none."], "structure": {"cell": {"a": 6.574, "b": 8.635, "c": 6.948, "beta": 90.51}, "sites": [["Sr", "1a", 0, 0, 0], ["Mn", "1b", 0, 0.5, 0], ["Sn", "2l", 0.5, 0.2633, 0.5], ["Br", "2m", 0.2541, 0, 0.6411], ["Br", "2n", 0.2273, 0.5, 0.6721], ["Br", "4o", 0.242, 0.2762, 0.1455]], "relaxed_in": "r²SCAN+U+rVV10 (U = 1.7 eV on Mn)", "starting_structure": "a calculated one from the Alexandria database"}, "values": {"electron_mass_mₑ": 0.9, "electron_masses_by_direction_mₑ": {"along b": 0.63, "at 11° from the normal to the ab plane": 0.77, "at 11° from a": 2.2}, "electron_density_of_states_mass_mₑ": 1.9, "effective_density_of_conduction_states_at_300_K_per_cm3": 6.6e+19, "distance_to_the_next_conduction_band_of_its_spin_eV": 0.05, "hole_mass_mₑ": 1.0, "hole_masses_by_direction_mₑ": {"at 19° from [101]": 0.47, "at 22° from [10−1]": 1.7, "along b": 4.9}, "hole_density_of_states_mass_mₑ": 1.6, "effective_density_of_valence_states_at_300_K_per_cm3": 5e+19, "distance_to_the_next_valence_band_of_its_spin_eV": 0.12}, "ground_state": {"method": "r²SCAN+U+rVV10", "program": "dft", "energy_above_hull_meV_per_atom": 65, "magnetic_order": "antiferromagnetic"}, "notes_on_the_results": {"notes": ["The magnetic cell is twice as large as the crystal's primitive cell. That folds the bands, so the next band can be the same one, brought from another wavevector."]}, "run_times": {"this_property": ["r²SCAN+U+rVV10 single point with band energies, 6 runs (24 atoms, 54 k-points, spin-polarised): from 42 s (bands at 24 k-points) to 5.5 min (bands at 320 k-points) on 16 vCPUs (Intel Xeon), summing to 18 min.", "BoltzTraP2, band interpolation and Boltzmann transport (24 atoms, 12 bands, 542 irreducible k-points): 13 s on 4 vCPUs (AMD EPYC).", "Together these used 4.7 vCPU-hours."]}}